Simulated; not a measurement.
{"formula": "ZrGe2O6", "space_group": "C2/c", "property": "Bader charges", "method": {"name": "r²SCAN, with Bader's analysis of the density", "program": "our DFT code", "known_error": "In our tests on over 100 crystals, our DFT code's and VASP's mean charges of an element differed by 0.01 e in the median, and by about 0.3 e at most, in perchlorates, where our DFT code's match a calculation with all the electrons."}, "notes": ["Sites are numbered by element in the order of the structure's list, and are given only where an element's atoms differ by 0.05 e or more.", "A Bader charge is not an oxidation state: in a salt it's usually smaller, and in an alloy it also counts how the atoms share the space.", "Our own script averages the atoms' charges, and gives any maximum of the density on a bond between two like atoms of a non-metal or metalloid to those atoms.", "The remaining notes are on the crystal's structure and ground state.", "The gap in r²SCAN is typically 20 to 30% too narrow, by our tests."], "values": {"mean_charges_e": {"Zr": 2.72, "Ge": 2.55, "O": -1.3}, "charges_of_unlike_sites_e": {"O1": -1.34, "O2": -1.29, "O3": -1.28}, "mean_basin_volumes_Å3": {"Zr": 10.5, "Ge": 7.6, "O": 16.5}}, "structure": {"cell": {"a": 10.239, "b": 9.358, "c": 5.659, "beta": 109.38}, "sites": [["Zr", "4e", 0, 0.1094, 0.25], ["Ge", "8f", 0.2014, 0.4182, 0.2507], ["O", "8f", 0.1159, 0.0618, 0.6303], ["O", "8f", 0.1339, 0.492, 0.9538], ["O", "8f", 0.1455, 0.2426, 0.23]], "relaxed_in": "r²SCAN", "starting_structure": "a calculated one from the Alexandria database"}, "ground_state": {"method": "r²SCAN", "program": "our DFT code", "energy_above_hull_meV_per_atom": 69, "magnetic_order": "none"}, "notes_on_the_results": {"notes": ["The basins leave out 2% of the cell, where the density is under 0.001 electrons per bohr³."]}, "run_times": {"this_property": ["Our DFT code, r²SCAN single point with Bader charges (18 atoms, 144 k-points): 10 s on 16 vCPUs (AMD EPYC)."]}}